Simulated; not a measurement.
{"formula": "MgP2", "space_group": "Pna2_1", "property": "electric field gradients and quadrupole couplings", "method": {"name": "r²SCAN", "program": "dft", "known_error": "In our tests on 74 crystals, 83 quadrupole couplings of various elements lay typically 10% from the measured ones, and within 25% four times in five, though small ones can be far off."}, "notes": ["The gradients are for atoms at rest. Vzz is the tensor's principal value of largest size. A coupling is the size of eQVzz/h, for the isotope's tabulated quadrupole moment Q (Stone, IAEA, INDC(NDS)-0833, 2021). A site's number counts its element's sites in the structure's order.", "The remaining notes are on the crystal's structure and ground state.", "The gap in r²SCAN is typically 20 to 30% too narrow, by our tests."], "caution": "Some of these results are doubtful; see the notes after them.", "values": {"sites": {"Mg": {"Vzz_1e21_V_per_m2": -0.72, "asymmetry": 0.54, "Vzz_axis": "at 19° to its shortest bond (to P)", "isotope": "25Mg", "quadrupole_coupling_size_MHz": 3.45, "highest_NQR_line_MHz": 0.984}, "P1": {"Vzz_1e21_V_per_m2": -10.5, "asymmetry": 0.82}, "P2": {"Vzz_1e21_V_per_m2": -10.2, "asymmetry": 0.84}}}, "structure": {"cell": {"a": 9.845, "b": 5.373, "c": 5.243}, "sites": [["Mg", "4a", 0.1481, 0.1017, 0], ["P", "4a", 0.0047, 0.7274, 0.1435], ["P", "4a", 0.122, 0.4465, 0.3429]], "relaxed_in": "r²SCAN", "starting_structure": "a calculated one from the Alexandria database"}, "ground_state": {"method": "r²SCAN", "program": "dft", "energy_above_hull_meV_per_atom": 63, "magnetic_order": "none"}, "notes_on_the_results": {"notes": ["Where the asymmetry is near 1, Vzz's sign and axis say little."]}, "run_times": {"this_property": ["r²SCAN single point with electric field gradients (12 atoms, 144 k-points): 11 s on 4 vCPUs (AMD EPYC)."]}}